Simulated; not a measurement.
{"guest": "Ga", "face": "Al₃Ti(110)", "about": "Ga in place of Al, from the face inwards. That bears on whether it gathers at the face of a growing film of Al3Ti, or is buried in it. The face was cut from the crystal with a = 3.83, c = 8.61 Å, with Al outermost.", "method": "Plane-wave PAW DFT in VASP 6.6.1, with its usual datasets at 450 eV. rev-vdW-DF2 made the structures, from the proposals of the learned potential PET-MAD. RPBE, BEEF-vdW and r²SCAN+rVV10 are single points on those, with all lengths scaled to each one's own lattice. The face is an ideal one, in a small cell with no other defect, and energies are electronic unless they say otherwise. The slab is Al42Ti12, 10.8 Å thick with its lowest 18 atoms held, in a cell of 0.70 nm² by 24.3 Å. Its k-mesh is 3×3 for structures and 4×4 shifted for energies, which are extrapolated from a Gaussian smearing of 0.2 eV, and have a dipole correction. The slab's runs have no spin, and each state was tested for a magnet from one start in rev-vdW-DF2. Against rev-vdW-DF2's, lengths are +1.0% in RPBE, +0.1% in BEEF-vdW, -0.4% in r²SCAN+rVV10. The guest is counted from GaH3 less 3/2 H2, in the gas, and the atom that it replaces from solid Al, which needn't be in equilibrium with this compound.", "search": "One Al atom was replaced in each of 4 of its planes, which belong to 2 unlike sublattices. Energies are compared within each. At each site, PET-MAD relaxed 32 starts up to 1.5 Å off the site, and DFT the lowest one or two that stayed within 2.4 Å of it and left the other atoms on theirs. Any structure in which whole planes of the film had slid was set aside, even if lower, since these values are for the unfaulted film. The guest may be lower between the atoms, on top of the face, or where a neighbour has filled the site, none of which is sought here, and nor is any barrier.", "known_errors": ["Our check against measurements, mostly quoted ones, had only lone atoms in pure metals, with no halogen and only two on a lattice site. It added the interstitials' zero-point energies. For the deepest H's energy against the enthalpy of solution in the bulk, in 14 cases (H), rev-vdW-DF2 was off by a mean 0.11 eV (24% of their mean size), and by 21% in the changes between them, which met our mark. The first figure is 42% in RPBE, 52% in BEEF-vdW and 23% in r²SCAN+rVV10. For the face's state against the deepest, beside the enthalpy of segregation, in 15 cases (C, S, Si and H), rev-vdW-DF2 was off by a mean 0.29 eV (23% of their mean size), and by 56% in the changes between them, which missed our mark. The first figure is 25% in RPBE, 25% in BEEF-vdW and 30% in r²SCAN+rVV10. Those on a lattice site were off by 0.70 eV (50%) and 0.75 eV (79%), against measurements that we had marked beforehand as weak.", "In random samples, the differences between a case's states and tops moved by a mean 0.01 eV (1% of their mean size) and at most 0.10 eV, in 174 cases, with two more k-points each way in rev-vdW-DF2. Lone atoms' formation energies then moved by a mean 0.01 eV (1% of their mean size) and at most 0.14 eV, in 171 cases. The Bader charges' grid wasn't tested.", "Our DFT code, a second code with its own datasets, differed on the energies between states and tops by a mean 0.02 eV (1% of their mean size) and at most 0.14 eV, in 122 cases, and in r²SCAN+rVV10 by a mean 0.02 eV (1% of their mean size) and at most 0.15 eV, in 122 cases. It didn't repeat the formation energies.", "On lattice sites, a larger slab moved those differences in rev-vdW-DF2 by a mean 0.11 eV (13% of their mean size) and at most 0.53 eV, in 18 cases, and the formation energies by a mean 0.09 eV (5% of their mean size) and at most 0.59 eV, in 20 cases.", "Between the atoms, a larger slab moved those differences in rev-vdW-DF2 by a mean 0.08 eV (4% of their mean size) and at most 0.37 eV, in 9 cases, and the formation energies by a mean 0.05 eV (4% of their mean size) and at most 0.20 eV, in 9 cases.", "With three times the starts, on the same potential, 1 of 119 states and 1 of 15 tops were new or over 0.05 eV lower."], "sites": [{"site_under_the_outermost_atoms_Å": 0.0, "sublattice": "A", "the_guest_lies": "in the site", "formation_energy_eV": {"rev-vdW-DF2": -1.72, "RPBE": -1.41, "BEEF-vdW": -1.61, "r²SCAN+rVV10": -1.8, "range": "0.39 eV, 24% of their mean size", "signs": "agree"}, "energy_over_that_at_5.4_Å_eV": {"rev-vdW-DF2": -0.24, "RPBE": -0.31, "BEEF-vdW": -0.34, "r²SCAN+rVV10": -0.25, "range": "0.10 eV, 35% of their mean size", "signs": "agree"}, "in_rev-vdW-DF2": {"move_off_the_site_Å": 0.05, "height_over_the_clean_face's_outermost_atoms_Å": -0.05, "nearest_neighbours_Å": {"Al": [2.62, 2.7, 2.7, 2.76, 2.76], "Ti": [2.81, 2.81]}, "bader_charge_e": -0.95, "largest_move_of_a_film_atom_Å": 0.02, "it_and_its_neighbours_Å": "Ga 0.00 0.00 -0.05; Al 0.00 0.00 -2.67; Al 2.39 1.25 -0.01; Al -2.39 -1.25 -0.01; Al -2.21 1.27 -1.10; Al 2.21 -1.27 -1.10; Ti -0.19 -2.53 -1.25; Ti 0.19 2.53 -1.25"}}, {"site_under_the_outermost_atoms_Å": 1.1, "sublattice": "B", "the_guest_lies": "in the site", "formation_energy_eV": {"rev-vdW-DF2": -1.56, "RPBE": -1.21, "BEEF-vdW": -1.39, "r²SCAN+rVV10": -1.61, "range": "0.40 eV, 28% of their mean size", "signs": "agree"}, "energy_over_that_at_4.0_Å_eV": {"rev-vdW-DF2": 0.0, "RPBE": -0.02, "BEEF-vdW": -0.04, "r²SCAN+rVV10": 0.02, "range": "0.06 eV, of values near zero", "signs": "too near zero to tell"}, "in_rev-vdW-DF2": {"move_off_the_site_Å": 0.12, "height_over_the_clean_face's_outermost_atoms_Å": -0.99, "nearest_neighbours_Å": {"Ti": [2.7, 2.7, 3.02], "Al": [2.75, 2.75, 2.75, 2.75, 3.05, 3.05, 3.05, 3.05]}, "bader_charge_e": -0.82, "largest_move_of_a_film_atom_Å": 0.03, "it_and_its_neighbours_Å": "Ga 0.00 0.00 -0.99; Ti -2.37 -1.26 -1.25; Ti 2.37 1.26 -1.25; Al -2.22 1.29 -0.01; Al 2.22 -1.29 -0.01; Al -0.18 -2.56 -0.01; Al 0.18 2.56 -0.01; Ti 0.00 0.00 -4.01; Al -2.21 1.28 -2.66; Al -0.19 -2.55 -2.66; Al 0.19 2.55 -2.66; Al 2.21 -1.28 -2.66"}}, {"site_under_the_outermost_atoms_Å": 4.0, "sublattice": "B", "the_guest_lies": "in the site", "formation_energy_eV": {"rev-vdW-DF2": -1.55, "RPBE": -1.19, "BEEF-vdW": -1.35, "r²SCAN+rVV10": -1.62, "range": "0.43 eV, 30% of their mean size", "signs": "agree"}, "in_rev-vdW-DF2": {"move_off_the_site_Å": 0.01, "height_over_the_clean_face's_outermost_atoms_Å": -3.96, "nearest_neighbours_Å": {"Ti": [2.67, 2.68, 2.69, 2.69], "Al": [2.87, 2.87, 2.87, 2.87, 2.91, 2.91, 2.91, 2.91]}, "bader_charge_e": -0.84, "largest_move_of_a_film_atom_Å": 0.03, "it_and_its_neighbours_Å": "Ga 0.00 0.00 -3.96; Ti 0.00 0.00 -6.63; Ti 0.00 0.00 -1.28; Ti 2.38 1.26 -4.03; Ti -2.38 -1.26 -4.03; Al -2.21 1.28 -2.65; Al -0.18 -2.55 -2.65; Al 0.19 2.55 -2.65; Al 2.21 -1.28 -2.65; Al 0.19 2.55 -5.36; Al -2.21 1.28 -5.36; Al 2.21 -1.28 -5.36; Al -0.19 -2.55 -5.36"}}, {"site_under_the_outermost_atoms_Å": 5.4, "sublattice": "A", "the_guest_lies": "in the site", "formation_energy_eV": {"rev-vdW-DF2": -1.48, "RPBE": -1.11, "BEEF-vdW": -1.27, "r²SCAN+rVV10": -1.54, "range": "0.43 eV, 32% of their mean size", "signs": "agree"}, "in_rev-vdW-DF2": {"move_off_the_site_Å": 0.01, "height_over_the_clean_face's_outermost_atoms_Å": -5.36, "nearest_neighbours_Å": {"Al": [2.7, 2.7, 2.7, 2.72, 2.9, 2.9, 2.91, 2.91], "Ti": [2.85, 2.85, 2.87, 2.87]}, "bader_charge_e": -1.07, "largest_move_of_a_film_atom_Å": 0.01, "it_and_its_neighbours_Å": "Ga 0.00 0.00 -5.36; Al 0.00 0.00 -2.66; Al -2.39 -1.26 -5.36; Al 2.39 1.26 -5.36; Al 0.00 0.00 -8.08; Ti -2.20 1.27 -6.65; Ti 2.20 -1.27 -6.65; Ti -0.19 -2.53 -4.03; Ti 0.19 2.53 -4.03; Al 0.19 2.55 -6.73; Al -0.19 -2.55 -6.73; Al -2.21 1.27 -3.96; Al 2.21 -1.28 -3.96"}}], "run_times": ["rev-vdW-DF2 single points on a crystal at several volumes in VASP, 2 runs (1 to 4 atoms): 364 to 546 s each on 16 vCPUs (AMD EPYC).", "RPBE single points on a crystal at several volumes in VASP, 2 runs (1 to 4 atoms): 19 to 60 s each on 16 vCPUs (AMD EPYC).", "BEEF-vdW single points on a crystal at several volumes in VASP, 2 runs (1 to 4 atoms): 347 to 553 s each on 16 vCPUs (AMD EPYC).", "r²SCAN+rVV10 single points on a crystal at several volumes in VASP, 2 runs (1 to 4 atoms): 100 to 242 s each on 16 vCPUs (AMD EPYC).", "a search with the learned potential PET-MAD, 5 runs (54 atoms): 22 to 46 s each on 16 vCPUs (AMD EPYC, Intel Xeon).", "rev-vdW-DF2 relaxation of a slab in VASP, with the learned potential PET-MAD choosing the steps, 6 runs (54 atoms): 408 to 956 s each on 16 vCPUs (AMD EPYC, Intel Xeon).", "rev-vdW-DF2 single point on a slab in VASP, with Bader's charges by critic2, 5 runs (54 atoms): 399 to 1,198 s each on 16 vCPUs (AMD EPYC, Intel Xeon).", "RPBE, BEEF-vdW and r²SCAN+rVV10 single points on a slab in VASP, 5 runs (54 atoms): 2,392 to 2,859 s each on 16 vCPUs (AMD EPYC, Intel Xeon).", "rev-vdW-DF2 test for spin in VASP, 5 runs (54 atoms): 953 to 3,704 s each on 16 vCPUs (AMD EPYC, Intel Xeon).", "rev-vdW-DF2 relaxation of a molecule, and its single points in four functionals, in VASP, 2 runs (2 to 4 atoms): 132 to 321 s each on 16 vCPUs (AMD EPYC)."]}